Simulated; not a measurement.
{"formula": "Ba2AuGa3", "space_group": "Fmmm", "property": "Mössbauer parameters", "of": {"nucleus": "197Au"}, "method": {"name": "r²SCAN", "program": "dft", "known_error": "Those of linear gold(I) were 11 to 38% too small, and those of square-planar gold(III) up to 1.9 mm/s off, most of all where the measured one is near zero."}, "notes": ["Spin–orbit coupling is left out, which can move the gradients at and beside Au. In our tests it moved some heavy elements' by next to nothing, and Bi's in Bi₂Se₃ by over half.", "The line was fitted to shifts from −1.47 to +2.45 mm/s, so one outside that range may be further off."], "structure": {"cell": {"a": 8.996, "b": 9.836, "c": 15.562}, "sites": [["Ba", "8f", 0.25, 0.25, 0.25], ["Ba", "8h", 0, 0.2314, 0], ["Au", "8i", 0, 0, 0.1675], ["Ga", "8i", 0, 0, 0.3373], ["Ga", "16n", 0.2395, 0, 0.4183]], "relaxed_in": "r²SCAN", "starting_structure": "a calculated one from the Alexandria database"}, "values": {"sites": {"Au": {"isomer_shift_mm_per_s": null, "quadrupole_splitting_mm_per_s": 5.03, "Vzz_1e21_V_per_m2": 47.4, "asymmetry": 0.05, "Vzz_axis": "along b"}}}, "ground_state": {"method": "r²SCAN", "program": "dft", "energy_above_hull_meV_per_atom": 47, "magnetic_order": "none"}, "notes_on_the_results": {"notes": ["The parameters are for atoms at rest. Velocities are for the γ ray of 77.3 keV. The splitting has the sign of eQVzz, for the ground level's tabulated quadrupole moment Q of +547 mb (Stone, IAEA, INDC(NDS)-0833, 2021).", "At Au the isomer shift comes out as +5.03 mm/s.", "By Löwdin's projections in the DFT code, Au's d orbitals hold 9.64 electrons, and dxy + dx²−y² − (dxz + dyz)/2 − dz² is −0.05, with z along the axis of Vzz. These counts move charge from anions to cations, so they compare only between sites with like neighbours, and to about 0.03 electron. A positive imbalance makes Vzz more positive, but uneven p orbitals, which aren't counted, often outweigh it.", "The isomer shift is against a source in Pt, from the density at the nucleus by a straight line that is fitted to the measured shifts of 12 sites. It misses those by nearly a fifth of their range, so the shift isn't given as a value."]}, "run_times": {"this_property": ["r²SCAN single point with electric field gradients (12 atoms, 576 k-points): 2.0 min on 4 vCPUs (Intel Xeon).", "r²SCAN single point with electric field gradients on a coarser k-mesh as a check (12 atoms, 288 k-points): 32 s on 4 vCPUs (Intel Xeon).", "r²SCAN single point (12 atoms, 288 k-points): 20 s on 16 vCPUs (AMD EPYC).", "Together these used 15 vCPU-minutes."]}}